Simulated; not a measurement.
{"formula": "CoSe2", "space_group": "Pnnm", "property": "dilute substitutional solute", "of": {"solute": "Al"}, "method": {"name": "r²SCAN supercell, relaxed in a fixed cell and corrected for its strain", "program": "dft", "known_error": "In pure non-magnetic metals, plain r²SCAN missed 22 measured heats of solution by 0.13 eV on average and up to 0.5, 32 changes of volume by 0.6 Å³ and up to 3.8, with transition metals' the worst, and 18 bindings with a vacancy by 0.07 eV and up to 0.2, and all three heats at saturation were 0.3 to 0.7 eV too high; no compound was checked; no magnet was checked in this functional."}, "notes": ["One atom of Al took the place of one of Co or Se in a ferromagnetic supercell of 48 atoms that repeats every 9.7 Å, and the atoms were relaxed in the fixed cell. Each of two unlike sites was calculated.", "The remaining notes are on the crystal's structure and ground state.", "Without a U, r²SCAN can turn an insulating sulfide or selenide with moments into a metal, as r²SCAN did GaV₄S₈ in our tests, though most such metals had no gap in HSE06 either.", "r²SCAN can give a metal moments that are too large, or that the real one lacks, and can choose the wrong order."], "structure": {"cell": {"a": 4.859, "b": 5.875, "c": 3.659}, "sites": [["Co", "2a", 0, 0, 0], ["Se", "4g", 0.2055, 0.3749, 0]], "relaxed_in": "r²SCAN", "starting_structure": "a calculated one from the Materials Project"}, "values": {"replaces": "Co", "heat_of_solution_from_its_element_eV": -1.54, "chemical_potential_of_the_replaced_atom_for_that_heat_from_its_element_eV": -1.01, "heat_of_solution_at_saturation_eV": 0.98, "change_of_volume_Å3_per_solute_atom": 12.4}, "ground_state": {"method": "r²SCAN", "program": "dft", "energy_above_hull_meV_per_atom": 0, "magnetic_order": "ferromagnetic"}, "notes_on_the_results": {"notes": ["Its heat of solution on Co is −1.54 eV, counted from fcc Al (space group Fm-3m), so dissolving it gives off heat. That is for the growth of the host that favours the solute most, with a chemical potential, counted from the element at 0 K, of −1.01 eV for Co, in equilibrium with elemental Se. The heat would be 0.10 eV on Se, in the growth that favours each. So those differences needn't be site preferences. The Al prefers the site of Co to that of Se by 1.95 eV where the host is grown poorest in Co, and the site of Co to that of Se by 0.99 eV where it is poorest in Se. At saturation the heat on Co is 0.98 eV, with chemical potentials, counted from the elements at 0 K, of −2.51 eV for Al and −1.01 eV for Co, in equilibrium with elemental Se and solid Al₂Se₃ from the Materials Project. The higher the heat at saturation, the less dissolves.", "With the Al on Co, relaxing moves the nearest atoms: 6 Se by 0.09 Å outwards. The Al stays on the site, and as nearest neighbours has 6 Se at 2.52 Å. By the cell's stress and the host's bulk modulus, each atom of Al would swell the crystal by 12.4 Å³, or 71% of a mean atom's volume. For the fixed cell's strain, 0.04 eV has been taken off its energy there. For a large misfit, larger cells changed the heats by up to 0.2 eV in our three tests, and may change them by more. The Al has next to no moment. It leaves the crystal's net moment as it is.", "On Se the Al would change the volume by −9.2 Å³, and has 3 Co at 2.48 Å and 1 Se at 2.48 Å.", "No site between the atoms was calculated. Each cell was relaxed again after the Al had been pushed 0.3 Å off its place, so that no symmetry could hold it. That gained no more than 0.02 eV. A lower form may still have been missed. Zero-point motion and the entropy of vibrations are left out."]}, "run_times": {"this_property": ["Choice of a supercell: 3 s on 16 vCPUs (AMD EPYC).", "r²SCAN single point, 5 runs (spin-polarised): from 16 s (6 atoms, 1,536 k-points) to 4.0 min (48 atoms, 192 k-points) on 16 vCPUs (AMD EPYC), summing to 7.6 min.", "r²SCAN relaxation in a fixed cell, 6 runs (48 atoms, 3×3×3 k-mesh, spin-polarised): from 39 s (4 steps) to 3.3 min (5 steps) on 16 vCPUs (AMD EPYC), summing to 12 min.", "Together these used 5.2 vCPU-hours.", "Its runs, timed or not, include those on the perfect crystal, but not any shared ones behind its elements' energies and its competing phases."]}}